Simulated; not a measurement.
{"material": "amorphous SiO₂/largely crystalline HfO₂ with an oxide layer of 75% Ga and 25% Te", "family": "dipole layers between amorphous silica and largely crystalline hafnia", "design": {"dopant": "Te", "codopant": "Ga", "share": 75}, "added_cations_1e14_per_cm2": {"Ga": 5.44, "Te": 1.81}, "method": "Learned potentials made this structure. NEP89 quenched the two films, and PET-MAD relaxed them, and then, with every mass set to 25 u, melted the middle of the stack at 5000 K, held it at 3200 K for 4.5 ps, cooled it to 1400 K in 9 ps and then to 100 K, and relaxed it. r²SCAN at 500 eV (PAW, Γ point, dipole correction) then relaxed it for up to 12 steps, towards 0.12 eV/Å. Atoms tagged 0 stayed where the potentials put them, and those tagged 2 moved as one body. The undoped stacks' and crystalline oxides' values were calculated beforehand in the DFT code, with the same PAW files. A threshold shift is the vacuum step of a blank, which is the same stack with a layer of HfO₂, less this stack's.", "check_against_measurements": "This method missed its check: for six elements, differences between mean shifts were 0.32 V off, where 0.25 was allowed and predicting no change gives 0.44. That supports a large change's direction, and not its size. The other quantities are unchecked. No measured shift was compared for Ga. No measured shift was compared for Te.", "limits": "There is no silicon channel, gate metal or fixed charge, and the layer was put at the interface by hand. The potentials have no explicit long-range electrostatics. PET-MAD's energies favour large dipoles more than r²SCAN's do, so it probably exaggerates differences between layers. The slab's free faces can set its gap. The melt's height is fixed by an assumed volume for each oxide, which the added thickness mostly repeats.", "note": "This is one small glass. Its step scatters from glass to glass by 0.6 to 1.2 V, depending on the layer, so only the mean of many is a prediction. A state's shares are as the DFT code divides it among the atoms, and another division would give other shares.", "zero_of_the_shifts": "The blank only adds HfO₂ to HfO₂, which should shift nothing, yet its vacuum step lies 0.26 ± 0.05 V from that of the stack with no layer, for an unknown cause. So the zero of these shifts is unsure by about that much, and those from the blank were mostly more negative than the measured ones. This layer's mean shift is negative from the blank and positive from the stack with no layer, so the calculation doesn't show which way it moves a threshold.", "threshold_shift_of_all_cells_V": {"mean": -0.071, "standard_error": 0.067, "cells": 128, "mean_from_the_stack_with_no_layer": 0.193}, "r2SCAN": {"vacuum_step_hafnia_less_silica_eV": -1.482, "slab_gap_eV": 3.991, "highest_filled_state_shares": {"O": 0.95, "Si": 0.02, "Hf": 0.0, "Ga": 0.03, "Te": 0.0}, "lowest_empty_state_shares": {"O": 0.45, "Si": 0.0, "Hf": 0.13, "Ga": 0.01, "Te": 0.4}, "threshold_shift_V": -0.144, "largest_force_left_eV_per_angstrom": 0.084, "dopants": {"Ga": {"effective_coordination_number": 4.21, "oxygen_bond_angstrom": 1.867, "share_of_its_oxygens_on_Si": 0.53, "share_of_its_oxygens_on_Hf": 0.42}, "Te": {"effective_coordination_number": 2.98, "oxygen_bond_angstrom": 1.877, "share_of_its_oxygens_on_Si": 0.0, "share_of_its_oxygens_on_Hf": 0.83}}, "Si_O_Si_bridges": 41, "oxygens_on_one_Si": 14, "O_O_bonds": 0}, "structure_from_the_learned_potentials": {"cell_angstrom": [10.5, 10.5, 29.0], "elements": "O O O Si O Si Si Si O O O O O O Si O Si Si O O O O O O Si O Si O O Si Si Si O Si O O O Si Si O O O O O O O O Si O O O Si O Si O O O O O O Si O Si O Si O Si O Si O Si O O O O O O O Hf O O O O O O Hf Hf Hf O Hf O Hf O O Hf O O O O O O O O O O Hf O O Hf O O O O Hf O Hf Hf O O O O Hf O Hf O O Hf O O O Hf Hf O O Hf Hf Hf Hf O Hf Hf O O Hf O O O O O O Ga Ga O O O O Ga O Ga Te Te O Ga O Ga", "tags": "101000111111111001111000110001010101111100111011101011100000001001110000112112112122122211111222121211211222112211112222212112211111212222212221111111111111111111111", "positions_angstrom": [[5.795, 8.036, 12.453], [4.009, 0.845, 5.813], [2.296, 0.603, 15.443], [4.506, 9.771, 5.928], [3.148, 3.468, 6.281], [2.521, 4.906, 6.877], [4.558, 6.085, 9.155], [8.954, 3.012, 9.325], [7.036, 2.29, 14.419], [1.358, 5.679, 11.295], [8.939, 2.502, 12.546], [8.414, 10.184, 12.652], [3.646, 6.678, 10.326], [10.404, 8.704, 13.337], [6.515, 4.391, 10.909], [4.399, 2.02, 8.173], [7.486, 9.611, 6.12], [4.311, 1.817, 9.767], [6.065, 0.36, 12.358], [3.981, 0.297, 10.374], [5.678, 5.796, 13.946], [7.993, 0.663, 5.978], [10.472, 0.589, 6.363], [8.596, 8.468, 5.705], [5.575, 0.214, 10.818], [7.84, 7.489, 13.622], [9.773, 7.464, 6.261], [3.448, 8.718, 5.217], [9.188, 4.302, 8.391], [2.539, 9.625, 16.182], [3.411, 1.947, 6.876], [1.681, 4.765, 12.589], [0.634, 7.739, 5.372], [3.193, 1.972, 15.108], [2.069, 1.305, 7.534], [2.358, 7.956, 12.184], [5.678, 3.521, 12.05], [9.909, 9.699, 12.123], [4.102, 3.18, 12.327], [7.714, 3.514, 10.258], [2.666, 6.396, 6.169], [0.243, 10.16, 8.759], [9.785, 8.878, 10.683], [3.539, 2.782, 10.818], [0.234, 0.634, 11.992], [9.349, 5.873, 6.188], [6.219, 9.561, 9.947], [2.181, 7.052, 10.884], [1.388, 7.775, 9.67], [8.902, 1.745, 8.257], [5.906, 1.677, 10.149], [9.834, 4.478, 6.902], [5.536, 4.898, 9.696], [10.355, 2.248, 11.852], [10.21, 2.641, 10.28], [1.863, 9.152, 7.057], [10.144, 7.732, 7.838], [6.03, 9.548, 5.347], [9.42, 3.087, 6.097], [0.948, 4.583, 7.051], [9.185, 1.55, 6.656], [3.348, 5.159, 8.234], [6.538, 6.67, 12.914], [7.209, 9.273, 7.683], [2.166, 7.961, 5.943], [0.911, 3.324, 12.535], [0.07, 8.602, 9.236], [3.274, 4.507, 12.703], [1.078, 0.036, 7.419], [4.611, 9.432, 7.526], [5.838, 8.989, 8.481], [5.655, 7.423, 8.869], [8.3, 0.924, 20.021], [5.877, 4.268, 16.505], [1.732, 4.286, 23.73], [2.792, 1.107, 18.887], [3.766, 6.345, 19.195], [4.171, 0.776, 23.78], [6.322, 2.372, 16.148], [7.869, 1.632, 17.405], [1.767, 2.539, 21.774], [5.725, 0.658, 20.108], [1.731, 0.786, 23.727], [6.984, 7.78, 23.731], [0.694, 0.709, 20.221], [5.609, 4.28, 22.257], [0.36, 4.282, 22.255], [8.277, 6.029, 23.355], [0.593, 4.318, 20.152], [7.121, 2.47, 19.705], [2.808, 3.954, 18.915], [1.876, 5.831, 19.588], [9.075, 6.029, 17.989], [4.174, 4.278, 23.781], [5.608, 0.778, 22.258], [9.422, 0.781, 23.783], [0.218, 7.082, 15.747], [1.769, 9.53, 21.773], [5.546, 2.43, 18.269], [9.424, 4.28, 23.78], [3.691, 5.614, 16.569], [0.912, 7.823, 19.823], [9.74, 2.533, 21.965], [6.364, 9.591, 18.047], [0.092, 4.197, 16.286], [8.275, 9.528, 23.356], [9.745, 9.534, 21.967], [4.492, 2.528, 21.967], [7.599, 9.608, 19.745], [8.629, 8.338, 16.397], [7.019, 6.031, 21.772], [9.743, 6.031, 21.962], [5.663, 7.541, 16.441], [4.732, 4.494, 18.384], [8.66, 7.847, 19.503], [1.759, 5.276, 15.936], [8.274, 2.53, 23.358], [4.494, 9.527, 21.965], [7.02, 9.525, 21.774], [6.983, 4.282, 23.728], [1.733, 7.779, 23.724], [4.598, 0.522, 18.389], [1.77, 6.027, 21.768], [10.209, 7.789, 17.733], [0.011, 2.186, 18.161], [4.494, 6.028, 21.965], [0.358, 0.784, 22.257], [3.965, 9.599, 16.97], [3.749, 9.23, 19.403], [5.631, 4.163, 20.165], [1.83, 9.67, 19.577], [1.428, 2.527, 19.583], [9.425, 7.779, 23.777], [9.448, 9.871, 18.349], [0.36, 7.78, 22.253], [5.612, 7.778, 22.258], [3.024, 6.028, 23.353], [3.024, 2.53, 23.356], [4.174, 7.778, 23.781], [7.6, 6.087, 19.694], [3.025, 9.527, 23.355], [7.017, 2.529, 21.775], [6.98, 0.779, 23.728], [4.932, 7.8, 18.427], [2.486, 8.427, 15.125], [6.707, 10.043, 14.953], [6.159, 6.029, 18.365], [2.466, 3.362, 15.495], [1.245, 6.257, 17.774], [1.386, 9.352, 17.434], [1.481, 7.834, 13.747], [9.078, 7.226, 14.926], [4.478, 1.645, 16.116], [7.056, 5.699, 11.712], [8.166, 4.144, 19.507], [8.299, 5.556, 15.349], [7.571, 1.44, 12.94], [3.816, 2.118, 13.561], [6.867, 8.917, 16.315], [8.843, 4.539, 16.811], [9.63, 0.86, 17.181], [1.418, 5.757, 13.919], [5.31, 5.89, 15.67], [6.092, 7.88, 20.105], [6.832, 9.273, 13.292]]}, "structure_after_r2SCAN": {"cell_angstrom": [10.5, 10.5, 29.0], "elements": "O O O Si O Si Si Si O O O O O O Si O Si Si O O O O O O Si O Si O O Si Si Si O Si O O O Si Si O O O O O O O O Si O O O Si O Si O O O O O O Si O Si O Si O Si O Si O Si O O O O O O O Hf O O O O O O Hf Hf Hf O Hf O Hf O O Hf O O O O O O O O O O Hf O O Hf O O O O Hf O Hf Hf O O O O Hf O Hf O O Hf O O O Hf Hf O O Hf Hf Hf Hf O Hf Hf O O Hf O O O O O O Ga Ga O O O O Ga O Ga Te Te O Ga O Ga", "tags": "101000111111111001111000110001010101111100111011101011100000001001110000112112112122122211111222121211211222112211112222212112211111212222212221111111111111111111111", "positions_angstrom": [[5.67, 8.122, 12.305], [4.009, 0.845, 5.813], [2.328, 0.521, 15.233], [4.506, 9.771, 5.928], [3.148, 3.468, 6.281], [2.521, 4.906, 6.877], [4.568, 6.08, 9.131], [8.978, 3.003, 9.315], [7.043, 2.397, 14.153], [1.383, 5.561, 11.117], [9.097, 2.427, 12.547], [8.392, 10.174, 12.47], [3.675, 6.652, 10.33], [10.287, 8.599, 13.28], [6.542, 4.428, 10.819], [4.399, 2.02, 8.173], [7.486, 9.611, 6.12], [4.313, 1.828, 9.746], [6.049, 0.415, 12.305], [3.964, 0.318, 10.358], [5.624, 5.809, 13.691], [7.993, 0.663, 5.978], [10.472, 0.589, 6.363], [8.596, 8.468, 5.705], [5.556, 0.222, 10.778], [7.709, 7.602, 13.456], [9.773, 7.464, 6.261], [3.448, 8.718, 5.217], [9.188, 4.302, 8.391], [2.618, 9.543, 15.95], [3.411, 1.947, 6.876], [1.72, 4.669, 12.422], [0.634, 7.739, 5.372], [3.237, 1.882, 14.94], [2.069, 1.305, 7.534], [2.185, 7.874, 12.114], [5.709, 3.566, 11.951], [9.882, 9.629, 12.029], [4.149, 3.206, 12.234], [7.756, 3.495, 10.274], [2.666, 6.396, 6.169], [0.243, 10.16, 8.759], [9.794, 8.771, 10.626], [3.549, 2.832, 10.74], [0.284, 0.511, 11.896], [9.349, 5.873, 6.188], [6.225, 9.571, 9.935], [2.166, 6.986, 10.801], [1.443, 7.758, 9.575], [8.902, 1.745, 8.257], [5.91, 1.676, 10.108], [9.834, 4.478, 6.902], [5.564, 4.873, 9.585], [10.457, 2.14, 11.77], [10.251, 2.586, 10.224], [1.863, 9.152, 7.057], [10.144, 7.732, 7.838], [6.03, 9.548, 5.347], [9.42, 3.087, 6.097], [0.948, 4.583, 7.051], [9.185, 1.55, 6.656], [3.348, 5.159, 8.234], [6.453, 6.759, 12.711], [7.209, 9.273, 7.683], [2.166, 7.961, 5.943], [1.062, 3.18, 12.4], [0.107, 8.582, 9.196], [3.319, 4.52, 12.622], [1.078, 0.036, 7.419], [4.611, 9.432, 7.526], [5.838, 8.989, 8.481], [5.655, 7.423, 8.869], [8.431, 0.804, 19.698], [5.849, 4.135, 16.169], [1.883, 4.164, 23.411], [2.913, 1.001, 18.634], [3.838, 6.236, 18.914], [4.322, 0.655, 23.461], [6.38, 2.225, 15.878], [8.012, 1.554, 17.084], [1.918, 2.417, 21.454], [5.872, 0.546, 19.811], [1.882, 0.664, 23.407], [7.135, 7.658, 23.412], [0.794, 0.591, 19.906], [5.76, 4.158, 21.938], [0.511, 4.16, 21.935], [8.428, 5.907, 23.035], [0.702, 4.186, 19.846], [7.274, 2.357, 19.381], [2.881, 3.853, 18.581], [1.956, 5.721, 19.291], [9.009, 5.942, 17.506], [4.325, 4.157, 23.462], [5.759, 0.656, 21.939], [9.572, 0.66, 23.463], [0.327, 7.079, 15.426], [1.92, 9.408, 21.453], [5.662, 2.333, 18.005], [9.575, 4.159, 23.461], [3.708, 5.57, 16.33], [1.005, 7.711, 19.553], [9.891, 2.411, 21.645], [6.453, 9.492, 17.776], [0.094, 4.067, 15.986], [8.426, 9.406, 23.037], [9.896, 9.412, 21.648], [4.643, 2.406, 21.648], [7.715, 9.492, 19.435], [8.707, 8.305, 16.074], [7.17, 5.909, 21.452], [9.894, 5.909, 21.642], [5.719, 7.487, 16.13], [4.805, 4.379, 18.074], [8.746, 7.686, 19.161], [1.78, 5.148, 15.726], [8.425, 2.408, 23.038], [4.644, 9.406, 21.645], [7.171, 9.403, 21.454], [7.134, 4.161, 23.408], [1.884, 7.657, 23.405], [4.702, 0.425, 18.117], [1.921, 5.905, 21.449], [10.214, 7.678, 17.458], [0.172, 1.995, 17.782], [4.645, 5.906, 21.645], [0.509, 0.662, 21.938], [4.047, 9.515, 16.72], [3.858, 9.119, 19.132], [5.801, 4.123, 19.838], [1.943, 9.554, 19.288], [1.514, 2.402, 19.246], [9.576, 7.657, 23.458], [9.518, 9.755, 18.03], [0.511, 7.658, 21.933], [5.763, 7.656, 21.938], [3.176, 5.906, 23.034], [3.174, 2.408, 23.036], [4.324, 7.656, 23.462], [7.634, 5.922, 19.327], [3.176, 9.405, 23.036], [7.168, 2.407, 21.455], [7.132, 0.657, 23.408], [4.993, 7.693, 18.128], [2.617, 8.372, 14.881], [6.76, 10.145, 14.835], [6.208, 5.919, 17.978], [2.514, 3.252, 15.368], [1.213, 6.129, 17.512], [1.465, 9.262, 17.177], [1.414, 7.687, 13.728], [9.182, 7.331, 14.526], [4.521, 1.522, 15.923], [7.046, 5.802, 11.529], [8.302, 4.028, 19.145], [8.52, 5.56, 14.77], [7.629, 1.453, 12.76], [3.866, 2.093, 13.414], [6.939, 8.847, 16.052], [8.82, 4.516, 16.261], [9.726, 0.717, 16.832], [1.382, 5.609, 13.744], [5.301, 5.818, 15.415], [6.193, 7.734, 19.784], [6.76, 9.329, 13.164]]}, "run_times": ["melt and quench of 2 cells with the learned potential PET-MAD, 64 runs (165 atoms): 2,039 to 6,008 s each on 4 vCPUs (AMD EPYC, Intel Xeon).", "r²SCAN relaxation, 128 runs (165 atoms): 120 to 684 s each on 16 vCPUs (AMD EPYC, Intel Xeon).", "HSE06 single point, 4 runs (165 atoms): 611 to 783 s each on 16 vCPUs (AMD EPYC)."]}